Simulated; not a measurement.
{"formula": "Sm2Zr2O7", "space_group": "Fd-3m", "property": "surface energy and band edges", "of": {"face": "(2 1 0)", "terminations": ["half a plane of Sm2Zr2, with O at 0.23 Å beneath it as cut", "half a plane of Sm2Zr2, with O at 0.23 Å beneath it as cut"]}, "method": {"name": "r²SCAN on a slab", "program": "our DFT code"}, "notes": ["The cut leaves half of one plane on each side, and a face that ends in a whole plane can have very different values.", "The cut breaks 12.7 Sm–O (2.30 to 2.56 Å) and 9.5 Zr–O (2.09 Å) bonds per nm², for the two new faces together.", "The slab's two sides end in the same planes, but their atoms may lie differently, so its energy and stress are their means, and any pair of numbers has one for each.", "The slab is bare and stoichiometric. A learned potential (PET-OMat) chose its cut.", "The remaining notes are on the crystal's structure and ground state.", "Sm is calculated as trivalent, with its 4f electrons held in the core, so their moment and levels are left out. Its PAW file is pslibrary's, regenerated with an added f projector that was set by agreement with VASP.", "Sm's empty 4f level may really lie below the conduction band, and narrow the gap.", "The gap in r²SCAN is usually too narrow, unless a real 4f level lies inside it."], "caution": "Some of these results are doubtful; see the notes after them.", "structure": {"origin_choice": 2, "cell": {"a": 10.619}, "sites": [["Sm", "16c", 0, 0, 0], ["Zr", "16d", 0.5, 0.5, 0.5], ["O", "8a", 0.125, 0.125, 0.125], ["O", "48f", 0.4133, 0.125, 0.125]], "relaxed_in": "r²SCAN", "starting_structure": "a calculated one from the Materials Project", "slab": {"atoms": 176, "thickness_A": 19.0, "surface_cell": {"a": 10.62, "b": 13.01, "gamma": 114.1}}}, "values": {"mean_surface_energy_J_per_m2": null, "ionisation_energy_eV": null, "electron_affinity_eV": null}, "ground_state": {"method": "r²SCAN", "program": "our DFT code", "energy_above_hull_meV_per_atom": 0, "magnetic_order_without_4f_moments": "none"}, "notes_on_the_results": {"notes": ["As cut, the slab has an electric field inside, from a polar cut or from charge that passes between its sides, and it wasn't relaxed. Another termination of this face needn't have one. Such a field tilts a slab's levels, and makes its energy depend on its thickness. So its figures are unreliable, and none is given as a value.", "The remaining notes are on the crystal's structure and ground state.", "Learned potentials relaxed some other structures of this formula and put them higher, and DFT didn't calculate them, so one may still be lower."], "on_the_method": {"known_error": "None applies, since it gives no value."}}, "run_times": {"this_property": ["The learned potential PET-OMat, first guess at the structure, which DFT may not use (22 atoms): 10 s on 4 vCPUs (AMD EPYC).", "The learned potential PET-OMat, screening and relaxations of candidate slabs, 7 runs: from 10 s (at most 128 atoms) to 6.7 min (at most 128 atoms, 7 faces) on 16 vCPUs (AMD EPYC), summing to 24 min.", "Our DFT code, r²SCAN single point, 23 runs: from 20 s (66 atoms, 9 k-points, cell with vacuum) to 32 min (176 atoms, 30 k-points, cell with vacuum) on 16 vCPUs (AMD EPYC), summing to 2.9 h.", "Our DFT code, r²SCAN single point, 7 runs: from 18 s (22 atoms, 72 k-points) to 40 s (44 atoms, 24 k-points) on 4 vCPUs (AMD EPYC), summing to 3.1 min.", "Our DFT code, r²SCAN single point with band energies, 2 runs (22 atoms, bands at 1 k-point): 7 s (16 k-points) and 8 s (3×3×3 k-mesh) on 4 vCPUs (AMD EPYC).", "Our DFT code, HSE06 single point (22 atoms, 16 k-points): 21 s on 16 vCPUs (AMD EPYC).", "Together these used 53 vCPU-hours.", "These runs were for 8 cuts of its faces together."]}}